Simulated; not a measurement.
{"material": "amorphous SiO₂/largely crystalline HfO₂ with an oxide layer of 75% Nd and 25% Sm", "family": "dipole layers between amorphous silica and largely crystalline hafnia", "design": {"dopant": "Sm", "codopant": "Nd", "share": 75}, "added_cations_1e14_per_cm2": {"Nd": 5.44, "Sm": 1.81}, "method": "Learned potentials made this structure. NEP89 quenched the two films, and PET-MAD relaxed them, and then, with every mass set to 25 u, melted the middle of the stack at 5000 K, held it at 3200 K for 4.5 ps, cooled it to 1400 K in 9 ps and then to 100 K, and relaxed it. r²SCAN in our DFT code at 500 eV (PAW, Γ point, dipole correction) then relaxed it for up to 12 steps, towards 0.12 eV/Å. Atoms tagged 0 stayed where the potentials put them, and those tagged 2 moved as one body. The undoped stacks' and crystalline oxides' values were calculated beforehand in our DFT code, with the same PAW files. A threshold shift is the vacuum step of a blank, which is the same stack with a layer of HfO₂, less this stack's. The learned potential is poor for open 4f shells, so it melted La in place of Nd, and only the DFT relaxation tells the two apart. There Nd is trivalent, with its 4f electrons held in the core, so their levels are left out of the gap. The learned potential is poor for open 4f shells, so it melted Y in place of Sm, and only the DFT relaxation tells the two apart. There Sm is trivalent, with its 4f electrons held in the core, so their levels are left out of the gap.", "check_against_measurements": "This method missed its check: for six elements, differences between mean shifts were 0.32 V off, where 0.25 was allowed and predicting no change gives 0.44. That supports a large change's direction, and not its size. The other quantities are unchecked. No measured shift was compared for Nd. No measured shift was compared for Sm.", "limits": "There is no silicon channel, gate metal or fixed charge, and the layer was put at the interface by hand. The potentials have no explicit long-range electrostatics. PET-MAD's energies favour large dipoles more than r²SCAN's do, so it probably exaggerates differences between layers. The slab's free faces can set its gap. The melt's height is fixed by an assumed volume for each oxide, which the added thickness mostly repeats.", "note": "This is one small glass. Its step scatters from glass to glass by 0.6 to 1.2 V, depending on the layer, so only the mean of many is a prediction. A state's shares are as our DFT code divides it among the atoms, and another division would give other shares.", "caution": "Some of these results are doubtful; see the notes after them.", "zero_of_the_shifts": "The blank only adds HfO₂ to HfO₂, which should shift nothing, yet its vacuum step lies 0.26 ± 0.05 V from that of the stack with no layer, for an unknown cause. So the zero of these shifts is unsure by about that much, and those from the blank were mostly more negative than the measured ones.", "threshold_shift_of_all_cells_V": {"mean": -0.48, "standard_error": 0.07, "cells": 128, "mean_from_the_stack_with_no_layer": -0.215}, "r2SCAN": {"vacuum_step_hafnia_less_silica_eV": -1.094, "slab_gap_eV": 4.451, "highest_filled_state_shares": {"Si": 0.0, "O": 0.95, "Hf": 0.02, "Nd": 0.02, "Sm": 0.0}, "lowest_empty_state_shares": {"Si": 0.0, "O": 0.4, "Hf": 0.6, "Nd": 0.0, "Sm": 0.0}, "threshold_shift_V": 0.133, "largest_force_left_eV_per_angstrom": 0.11, "dopants": {"Nd": {"effective_coordination_number": 5.86, "oxygen_bond_angstrom": 2.433, "share_of_its_oxygens_on_Si": 0.34, "share_of_its_oxygens_on_Hf": 0.69}, "Sm": {"effective_coordination_number": 5.0, "oxygen_bond_angstrom": 2.348, "share_of_its_oxygens_on_Si": 0.83, "share_of_its_oxygens_on_Hf": 0.25}}, "Si_O_Si_bridges": 43, "oxygens_on_one_Si": 11, "O_O_bonds": 0}, "structure_from_the_learned_potentials": {"cell_angstrom": [10.5, 10.5, 29.0], "elements": "Si O Si O O Si Si O Si O O O O Si O Si O O O O Si O Si O O Si Si Si O O O O Si O O Si O O O Si O O O Si O Si O O O O O O O Si Si O O O O O O O Si Si Si O Si O O Si O O Hf Hf Hf Hf Hf O O O Hf Hf O Hf Hf O O O O O O Hf O O O O O O Hf Hf O Hf O O O O O O Hf O O O Hf O Hf O Hf Hf O O O O O Hf O Hf O O O O O Hf Hf O Hf Hf O O O O O O O O Nd O Nd O O Sm O O O Nd O Sm O O O Nd Nd O O Nd", "tags": "11110010100100000000010111100001010100101010001010110011000111111111001122212222211122112112121211111212111212122212112122121212122112212111212211111111111111111111", "positions_angstrom": [[7.018, 4.767, 8.948], [3.738, 4.49, 14.217], [9.289, 2.118, 15.495], [0.194, 1.317, 15.274], [0.617, 8.298, 5.656], [5.634, 7.336, 8.337], [4.08, 3.894, 9.983], [6.863, 6.361, 8.787], [9.556, 8.19, 11.312], [8.092, 10.269, 7.733], [0.619, 5.64, 5.792], [4.805, 7.989, 9.573], [3.835, 1.949, 5.166], [0.667, 4.243, 6.622], [4.625, 6.351, 7.511], [8.202, 0.136, 6.138], [4.425, 3.103, 7.408], [7.179, 9.641, 5.326], [0.771, 4.534, 8.221], [8.822, 2.155, 8.367], [4.677, 1.736, 8.246], [5.644, 4.248, 9.626], [8.435, 2.931, 7.0], [2.524, 9.49, 9.607], [4.35, 2.233, 13.295], [10.194, 3.899, 13.097], [0.549, 1.208, 11.846], [1.352, 7.004, 6.252], [7.817, 1.752, 6.015], [5.42, 7.312, 5.165], [9.778, 3.491, 6.3], [10.395, 8.879, 10.11], [3.579, 0.453, 5.809], [3.861, 4.18, 11.583], [2.006, 3.444, 6.19], [3.351, 8.245, 10.268], [9.753, 10.49, 5.658], [1.272, 7.04, 7.886], [6.605, 0.46, 12.399], [5.799, 8.831, 5.731], [4.006, 2.231, 9.693], [2.869, 7.014, 5.704], [1.815, 0.737, 12.729], [7.788, 0.97, 8.781], [6.238, 1.427, 8.57], [0.658, 9.84, 6.154], [8.345, 4.516, 9.858], [2.009, 0.063, 5.599], [9.194, 4.898, 12.274], [0.725, 9.852, 7.763], [8.102, 0.504, 10.249], [9.523, 0.692, 12.406], [3.978, 0.544, 7.387], [3.627, 3.347, 6.012], [9.34, 5.423, 10.725], [0.712, 0.784, 10.254], [5.976, 8.555, 7.324], [4.214, 4.76, 5.413], [7.401, 4.099, 7.523], [8.751, 6.921, 10.724], [8.348, 9.05, 12.015], [2.954, 4.778, 9.248], [4.64, 3.817, 13.012], [1.566, 5.749, 9.074], [8.037, 0.152, 11.808], [0.377, 2.832, 12.083], [0.951, 9.895, 9.385], [6.113, 4.426, 13.037], [4.566, 9.791, 5.248], [4.319, 6.324, 5.908], [0.008, 7.791, 12.552], [0.448, 5.558, 10.417], [7.014, 4.269, 22.304], [9.601, 2.516, 23.402], [4.351, 9.518, 23.395], [2.558, 4.159, 18.506], [9.603, 9.516, 23.4], [8.454, 0.77, 23.828], [5.605, 6.017, 21.819], [2.883, 6.018, 22.014], [1.767, 4.269, 22.306], [5.767, 6.169, 19.635], [2.076, 7.629, 14.274], [2.848, 0.934, 18.395], [9.6, 6.015, 23.401], [5.645, 4.272, 23.778], [6.285, 4.607, 16.049], [7.036, 6.287, 18.089], [0.395, 7.771, 23.768], [4.258, 5.448, 18.351], [3.578, 1.252, 16.52], [1.768, 7.769, 22.298], [2.374, 6.937, 10.198], [8.453, 4.269, 23.83], [4.184, 8.945, 16.917], [0.394, 4.264, 23.776], [1.447, 6.046, 18.179], [1.624, 0.68, 20.156], [4.38, 5.257, 16.03], [3.815, 8.24, 15.076], [6.897, 0.77, 20.233], [7.016, 7.764, 22.3], [1.404, 4.362, 20.158], [2.88, 2.521, 22.018], [9.605, 0.252, 19.062], [4.795, 0.423, 18.853], [3.047, 6.817, 16.451], [0.356, 2.511, 21.82], [5.76, 2.368, 19.617], [8.135, 6.015, 22.008], [6.942, 7.741, 20.258], [5.602, 2.527, 21.819], [7.018, 0.769, 22.3], [2.88, 9.52, 22.007], [2.972, 7.782, 18.275], [5.644, 0.77, 23.767], [0.395, 9.473, 19.65], [6.047, 9.474, 19.63], [8.454, 7.762, 23.828], [6.742, 2.655, 17.951], [8.13, 2.521, 22.013], [3.204, 7.773, 23.825], [1.91, 9.521, 18.205], [4.351, 2.52, 23.404], [1.626, 7.697, 20.145], [1.765, 0.769, 22.3], [9.679, 7.775, 19.017], [3.204, 0.767, 23.826], [7.039, 9.272, 17.905], [0.353, 9.52, 21.814], [5.645, 7.769, 23.771], [8.349, 7.759, 17.236], [7.814, 4.389, 17.526], [3.204, 4.272, 23.835], [4.352, 6.019, 23.404], [0.122, 6.09, 19.711], [5.603, 9.515, 21.812], [1.5, 2.442, 18.054], [10.191, 8.195, 16.336], [6.517, 4.282, 20.091], [0.36, 6.014, 21.821], [9.284, 4.73, 19.024], [0.394, 0.764, 23.774], [8.127, 9.516, 22.018], [9.605, 9.579, 14.61], [8.14, 0.964, 15.396], [5.863, 0.255, 16.335], [3.559, 8.534, 11.844], [0.852, 4.871, 13.706], [1.833, 6.608, 12.407], [5.132, 6.786, 14.827], [4.575, 9.961, 14.388], [8.786, 5.831, 16.263], [10.112, 2.367, 19.456], [9.221, 3.035, 16.832], [4.377, 0.224, 12.44], [3.826, 2.746, 19.196], [2.656, 4.193, 16.466], [4.54, 7.93, 19.477], [2.389, 2.278, 14.92], [7.287, 5.897, 14.29], [7.744, 8.327, 15.376], [9.245, 3.275, 14.26], [0.764, 6.168, 15.85]]}, "structure_after_r2SCAN": {"cell_angstrom": [10.5, 10.5, 29.0], "elements": "Si O Si O O Si Si O Si O O O O Si O Si O O O O Si O Si O O Si Si Si O O O O Si O O Si O O O Si O O O Si O Si O O O O O O O Si Si O O O O O O O Si Si Si O Si O O Si O O Hf Hf Hf Hf Hf O O O Hf Hf O Hf Hf O O O O O O Hf O O O O O O Hf Hf O Hf O O O O O O Hf O O O Hf O Hf O Hf Hf O O O O O Hf O Hf O O O O O Hf Hf O Hf Hf O O O O O O O O Nd O Nd O O Sm O O O Nd O Sm O O O Nd Nd O O Nd", "tags": "11110010100100000000010111100001010100101010001010110011000111111111001122212222211122112112121211111212111212122212112122121212122112212111212211111111111111111111", "positions_angstrom": [[7.041, 4.771, 8.952], [3.768, 4.699, 13.941], [9.466, 1.814, 15.321], [0.4, 1.082, 15.068], [0.617, 8.298, 5.656], [5.634, 7.336, 8.337], [4.086, 3.903, 9.886], [6.863, 6.361, 8.787], [9.677, 8.131, 11.324], [8.092, 10.269, 7.733], [0.619, 5.64, 5.792], [4.846, 8.0, 9.577], [3.835, 1.949, 5.166], [0.667, 4.243, 6.622], [4.625, 6.351, 7.511], [8.202, 0.136, 6.138], [4.425, 3.103, 7.408], [7.179, 9.641, 5.326], [0.771, 4.534, 8.221], [8.822, 2.155, 8.367], [4.677, 1.736, 8.246], [5.665, 4.224, 9.595], [8.435, 2.931, 7.0], [2.578, 9.457, 9.585], [4.382, 2.312, 13.206], [10.253, 3.747, 13.044], [0.688, 1.196, 11.742], [1.352, 7.004, 6.252], [7.817, 1.752, 6.015], [5.42, 7.312, 5.165], [9.778, 3.491, 6.3], [10.484, 8.834, 10.112], [3.579, 0.453, 5.809], [3.816, 4.249, 11.462], [2.006, 3.444, 6.19], [3.38, 8.209, 10.255], [9.753, 10.49, 5.658], [1.272, 7.04, 7.886], [6.802, 0.542, 12.396], [5.799, 8.831, 5.731], [4.01, 2.227, 9.682], [2.869, 7.014, 5.704], [1.985, 0.784, 12.597], [7.788, 0.97, 8.781], [6.238, 1.427, 8.57], [0.658, 9.84, 6.154], [8.364, 4.513, 9.867], [2.009, 0.063, 5.599], [9.272, 4.83, 12.288], [0.725, 9.852, 7.763], [8.169, 0.45, 10.215], [9.72, 0.613, 12.327], [3.978, 0.544, 7.387], [3.627, 3.347, 6.012], [9.399, 5.38, 10.733], [0.798, 0.78, 10.156], [5.976, 8.555, 7.324], [4.214, 4.76, 5.413], [7.401, 4.099, 7.523], [8.822, 6.882, 10.756], [8.49, 9.032, 12.022], [2.98, 4.77, 9.119], [4.684, 3.883, 12.846], [1.588, 5.747, 9.042], [8.201, 0.14, 11.789], [0.436, 2.812, 11.91], [1.004, 9.862, 9.363], [6.174, 4.418, 12.799], [4.566, 9.791, 5.248], [4.319, 6.324, 5.908], [0.143, 7.7, 12.541], [0.503, 5.517, 10.411], [7.266, 4.016, 21.979], [9.853, 2.262, 23.077], [4.603, 9.265, 23.07], [2.816, 3.916, 18.22], [9.855, 9.262, 23.075], [8.706, 0.516, 23.503], [5.857, 5.763, 21.494], [3.135, 5.765, 21.69], [2.019, 4.016, 21.981], [6.017, 5.93, 19.336], [2.234, 7.546, 14.199], [3.093, 0.689, 18.067], [9.852, 5.761, 23.077], [5.897, 4.018, 23.454], [6.504, 4.434, 15.796], [7.28, 6.045, 17.806], [0.646, 7.518, 23.443], [4.502, 5.204, 18.087], [3.791, 1.096, 16.226], [2.019, 7.516, 21.974], [2.43, 6.895, 10.131], [8.705, 4.016, 23.505], [4.388, 8.836, 16.73], [0.646, 4.011, 23.451], [1.658, 5.782, 17.908], [1.84, 0.463, 19.836], [4.615, 5.154, 15.806], [4.043, 8.147, 14.906], [7.144, 0.522, 19.909], [7.268, 7.51, 21.975], [1.644, 4.09, 19.856], [3.132, 2.268, 21.694], [9.826, 0.034, 18.756], [5.046, 0.203, 18.548], [3.296, 6.668, 16.263], [0.608, 2.258, 21.495], [5.983, 2.099, 19.293], [8.387, 5.761, 21.683], [7.202, 7.504, 19.938], [5.854, 2.274, 21.494], [7.27, 0.515, 21.976], [3.132, 9.266, 21.682], [3.186, 7.588, 18.069], [5.895, 0.517, 23.442], [0.586, 9.247, 19.33], [6.308, 9.228, 19.298], [8.706, 7.508, 23.503], [6.842, 2.357, 17.55], [8.382, 2.267, 21.689], [3.456, 7.519, 23.5], [2.106, 9.305, 17.912], [4.603, 2.267, 23.08], [1.882, 7.464, 19.836], [2.017, 0.515, 21.976], [9.901, 7.507, 18.777], [3.456, 0.514, 23.501], [7.264, 9.042, 17.557], [0.605, 9.266, 21.49], [5.897, 7.516, 23.446], [8.589, 7.516, 16.953], [8.017, 4.118, 17.287], [3.455, 4.019, 23.511], [4.604, 5.766, 23.079], [0.326, 5.815, 19.419], [5.855, 9.261, 21.487], [1.748, 2.219, 17.701], [10.433, 8.026, 16.177], [6.791, 4.018, 19.71], [0.612, 5.761, 21.496], [9.517, 4.419, 18.791], [0.646, 0.51, 23.449], [8.379, 9.263, 21.693], [9.874, 9.334, 14.405], [8.353, 0.632, 15.203], [6.077, 0.165, 16.151], [3.611, 8.438, 11.829], [0.928, 4.621, 13.741], [2.103, 6.339, 12.375], [5.403, 6.719, 14.696], [4.852, 9.852, 14.229], [9.078, 5.55, 16.057], [10.459, 2.136, 19.141], [9.402, 2.696, 16.686], [4.542, 0.239, 12.295], [4.043, 2.486, 18.928], [2.914, 4.027, 16.196], [4.8, 7.69, 19.198], [2.488, 2.202, 14.77], [7.498, 5.75, 14.133], [8.069, 7.95, 15.047], [9.31, 2.988, 14.115], [1.018, 6.048, 15.684]]}, "notes_on_the_results": {"known_limit": "Where our DFT code holds a lanthanide's 4f shell in the core, it uses pslibrary's PAW files with an added f projector. That projector was set by agreement with VASP, so a repeat in VASP isn't wholly independent. "}, "run_times": ["melt and quench of 2 cells with the learned potential PET-MAD, 64 runs (164 atoms): 2,916 to 4,838 s each on 4 vCPUs (AMD EPYC, Intel Xeon).", "r²SCAN relaxation in our DFT code, 128 runs (164 atoms): 154 to 1,115 s each on 16 vCPUs (AMD EPYC, Intel Xeon).", "HSE06 single point in our DFT code, 4 runs (164 atoms): 474 to 1,267 s each on 16 vCPUs (AMD EPYC, Intel Xeon)."]}